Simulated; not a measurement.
{"formula": "Sr5Al5Bi", "space_group": "P-6m2", "property": "relaxed structure and formation energy", "method": {"name": "r²SCAN", "program": "dft", "known_error": "On alloys and other crystals with few anions or none in our tests, it missed measured formation enthalpies by 0.05 eV per atom and volumes by 1.5% on average. Its competing phases and elements may have used any of our builds. Put on one zero, their energies agreed within 0.13 meV per atom in nine of ten, but about one magnetic run in fifty ended in another state."}, "notes": ["A learned potential took the relaxation's first steps, and DFT finished it. No distortion of lower symmetry was looked for, except any that an order of spins or orbitals brings, so the crystal may be unstable against one.", "The values with spin–orbit coupling rest on a further run, with no atom moved. All the others leave it out.", "The hull is built from a list of measured and predicted phases of these elements, in the same method. Most of those were relaxed by a learned potential and then loosely by DFT, which in a few left the potential's cell as it was.", "Without spin–orbit coupling, which lowers free atoms of Tl, Pb, Bi and Po, the cohesive energy is too high.", "The states at the Fermi level are averaged over about 0.1 eV.", "A label such as Sr1 counts that element's sites, in the structure's order.", "The formation energy is relative to fcc Sr (ferromagnetic in r²SCAN, unlike the real metal; the moments lower that metal by about 8 meV per Sr atom), fcc Al and rhombohedral Bi.", "Our list of phases has no other structure of this formula, so none was compared."], "structure": {"cell": {"a": 5.848, "c": 10.85}, "sites": [["Sr", "1a", 0, 0, 0], ["Sr", "2h", "1/3", "2/3", 0.3284], ["Sr", "2i", "2/3", "1/3", 0.2109], ["Al", "2g", 0, 0, 0.3085], ["Al", "3k", 0.8266, 0.1734, 0.5], ["Bi", "1c", "1/3", "2/3", 0]], "relaxed_in": "r²SCAN", "before_relaxation": {"source": "a calculated one, made by putting other elements into a structure from the Materials Project or the Crystallography Open Database and relaxing it with the learned potential PET-OMat", "space_group": "P-6m2", "cell": {"a": 5.916, "c": 10.763}, "sites": [["Sr", "1a", 0, 0, 0], ["Sr", "2h", "1/3", "2/3", 0.3316], ["Sr", "2i", "2/3", "1/3", 0.2098], ["Al", "2g", 0, 0, 0.309], ["Al", "3k", 0.8265, 0.1735, 0.5], ["Bi", "1c", "1/3", "2/3", 0]]}}, "values": {"formation_energy_eV_per_atom": -0.475, "energy_above_hull_meV_per_atom": 9, "cohesive_energy_eV_per_atom": 3.13, "band_gap_eV": 0.0, "states_at_fermi_level_per_eV_per_atom": 0.09, "unenhanced_sommerfeld_coefficient_mJ_per_K2_per_mol_of_atoms": 0.22, "density_g_per_cm3": 4.04, "volume_Å3_per_atom": 29.21, "magnetic_order": "none", "formation_energy_with_spin_orbit_eV_per_atom": -0.47, "band_gap_with_spin_orbit_eV": 0.0, "states_at_fermi_level_with_spin_orbit_per_eV_per_atom": 0.09, "dimensions_of_bonding": 3, "is_polar": false, "nearest_neighbours_Å": {"Al–Al": 2.72, "Sr–Al": 3.35, "Sr–Bi": 3.38}, "neighbours": {"Sr1": "2 Al at 3.35 Å, 3 Bi at 3.38 Å and 6 Sr at 4.08 Å", "Sr2": "9 Al (3 at 3.38 and 6 at 3.47 Å), 1 Bi at 3.56 Å and 4 Sr (3 at 3.61 and 1 at 3.72 Å)", "Sr3": "6 Al (3 at 3.53 and 3 at 3.54 Å), 7 Sr (3 at 3.61, 3 at 4.08 and 1 at 4.58 Å) and 3 Bi at 4.08 Å", "Al1": "3 Al at 2.72 Å and 7 Sr (1 at 3.35, 3 at 3.38 and 3 at 3.54 Å)", "Al2": "6 Al (2 at 2.72, 2 at 2.81 and 2 at 3.04 Å) and 6 Sr (4 at 3.47 and 2 at 3.53 Å) [icosahedron]", "Bi": "11 Sr (3 at 3.38, 2 at 3.56 and 6 at 4.08 Å)"}, "lowest_mixture_of_other_formulas": [{"formula": "Sr7Al10", "space_group": "R-3m", "share_of_atoms": 0.644, "formation_energy_eV_per_atom": -0.29, "structure_is_by_analogy": true}, {"formula": "Sr5Bi3", "space_group": "P6_3/mcm", "share_of_atoms": 0.242, "formation_energy_eV_per_atom": -1.086, "structure_is_from": "the Materials Project"}, {"formula": "SrAl2", "space_group": "Imma", "share_of_atoms": 0.114, "formation_energy_eV_per_atom": -0.3, "structure_is_from": "the Materials Project"}], "energy_above_that_mixture_meV_per_atom": 9}, "notes_on_the_results": {"notes": ["No moments survive from a start with parallel spins.", "It has no gap, as the valence and conduction bands overlap, by at least 0.27 eV.", "With spin–orbit coupling it has no gap, as the valence and conduction bands overlap by at least 0.25 eV. Without it there is none, as they overlap by at least 0.27 eV. The two overlaps come from different k-points, so a change in them needn't all be the coupling's."]}, "run_times": {"relaxation_and_ground_state": ["The learned potential PET-MAD, first guess at the structure, which DFT may not use (11 atoms): 9 s on 4 vCPUs (Intel Xeon).", "r²SCAN single point, 4 runs (11 atoms): from 13 s (144 k-points, light settings) to 23 s (144 k-points, spin-polarised, light settings) on 4 vCPUs (AMD EPYC), summing to 70 s.", "r²SCAN relaxation (11 atoms, 196 k-points, 4 steps): 9 s on 16 vCPUs (AMD EPYC).", "r²SCAN single point with band energies, 2 runs (11 atoms, 196 k-points): 16 s (bands at 218 k-points) and 17 s (bands at 84 k-points) on 16 vCPUs (AMD EPYC).", "r²SCAN single point with band energies, 2 runs (11 atoms, 196 k-points): 17 s (bands at 13 k-points) and 20 s (bands at 14 k-points) on 4 vCPUs (AMD EPYC).", "r²SCAN single point with density of states (11 atoms, 75 k-points, 600-point k-mesh for the density of states): 21 s on 4 vCPUs (AMD EPYC).", "r²SCAN+SOC single point with density of states (11 atoms, 75 k-points, 600-point k-mesh for the density of states): 19 s on 16 vCPUs (AMD EPYC).", "r²SCAN+SOC single point with band energies (11 atoms, 75 k-points, bands at 10 k-points): 11 s on 16 vCPUs (AMD EPYC).", "Together these used 28 vCPU-minutes."]}}